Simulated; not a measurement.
{"series": "Exchange of hydroxide, oxide or water for Cl⁻, and a proton, to give Sn(IV) with 1 × chloride, at a net charge of q", "what_changes": "the net charge q, by protons", "about": "These values are gathered from the members' own records, and the series may have further members that aren't given here. A pair of members is compared in the methods that have both. The methods disagree on it if two put it in opposite orders, each by more than any stated margin, and it's otherwise too close to tell if one is within that margin. Signs are counted likewise. A percentage is null where the mean size is within the margin. Agreement between methods doesn't show that they're right.", "quantities": [{"quantity": "log₁₀ K of exchange, with 12 outer waters", "methods_and_checks": ["Single points in def2-TZVPD and SMD water, with any CCSD(T) in a local approximation (DLPNO) and near its basis limit, on B3LYP-D4's structures and vibrations of the lowest forms that a learned potential proposed, at 25 °C. Any CCSD(T) has ωB97M-V's outer waters. All methods share their arrangements, which scatter by about 6 kJ/mol a solute, so small differences between members may be chance. We found too few measured constants of this sort to check it. As a rough guide, this is the check of our binding constants. Against 553 binding constants that were measured, or follow from measured constants, ωB97M-V's values with 12 outer waters were 2.5 powers of ten off on average (50% of their mean size), with a mean error of +1.8."], "members": [{"member": "q = 0", "note": "[Sn(OH)₄(H₂O)₂] + Cl⁻ + H⁺ ⇌ [SnCl(OH)₃(H₂O)₂] + H₂O.", "ωB97M-V": 3.7, "PBE0-D3(BJ)": 3.5, "r²SCAN-D4": 2.4, "CCSD(T)": 5.0}, {"member": "q = −2", "note": "[Sn(OH)₆]²⁻ + Cl⁻ + H⁺ ⇌ [SnCl(OH)₅]²⁻ + H₂O.", "ωB97M-V": 6.0, "PBE0-D3(BJ)": 5.5, "r²SCAN-D4": 4.6, "CCSD(T)": 7.1}], "agreement": {"margin": 0.5, "all methods": {"on_each_member's_sign": {"agree": 2, "disagree": 0}, "on_each_pair's_order": {"agree": 1, "disagree": 0}}, "PBE0-D3(BJ) against ωB97M-V": {"on_each_member's_sign": {"agree": 2, "disagree": 0}, "on_each_pair's_order": {"agree": 1, "disagree": 0}, "mean_difference": -0.35, "mean_absolute_difference_as_percent_of_the_mean_size": 7.2, "mean_absolute_difference_in_changes_between_members_as_percent_of_their_mean_size": 13.0}, "r²SCAN-D4 against ωB97M-V": {"on_each_member's_sign": {"agree": 2, "disagree": 0}, "on_each_pair's_order": {"agree": 1, "disagree": 0}, "mean_difference": -1.35, "mean_absolute_difference_as_percent_of_the_mean_size": 27.8, "mean_absolute_difference_in_changes_between_members_as_percent_of_their_mean_size": 4.3}, "CCSD(T) against ωB97M-V": {"on_each_member's_sign": {"agree": 2, "disagree": 0}, "on_each_pair's_order": {"agree": 1, "disagree": 0}, "mean_difference": 1.2, "mean_absolute_difference_as_percent_of_the_mean_size": 24.7, "mean_absolute_difference_in_changes_between_members_as_percent_of_their_mean_size": 8.7}}}, {"quantity": "log₁₀ K of exchange, with no outer waters", "methods_and_checks": ["Single points in def2-TZVPD and SMD water, with any CCSD(T) in a local approximation (DLPNO) and near its basis limit, on B3LYP-D4's structures and vibrations of the lowest forms that a learned potential proposed, at 25 °C. Each species' form was chosen by ωB97M-V, allowing for outer waters, and so needn't be its lowest without them, or in another method. We found too few measured constants of this sort to check it. As a rough guide, this is the check of our binding constants. Against 553 binding constants that were measured, or follow from measured constants, ωB97M-V's values with no outer waters were 9.3 powers of ten off on average (185% of their mean size), with a mean error of +9.3."], "members": [{"member": "q = 0", "note": "[Sn(OH)₄(H₂O)₂] + Cl⁻ + H⁺ ⇌ [SnCl(OH)₃(H₂O)₂] + H₂O.", "ωB97M-V": 9.6, "PBE0-D3(BJ)": 13.2, "r²SCAN-D4": 11.8, "LC-ωPBE-D3(BJ)": 12.9, "CCSD(T)": 12.5}, {"member": "q = −2", "note": "[Sn(OH)₆]²⁻ + Cl⁻ + H⁺ ⇌ [SnCl(OH)₅]²⁻ + H₂O.", "ωB97M-V": 12.9, "PBE0-D3(BJ)": 16.4, "r²SCAN-D4": 14.9, "LC-ωPBE-D3(BJ)": 15.9, "CCSD(T)": 15.6}], "agreement": {"margin": 0.5, "all methods": {"on_each_member's_sign": {"agree": 2, "disagree": 0}, "on_each_pair's_order": {"agree": 1, "disagree": 0}}, "PBE0-D3(BJ) against ωB97M-V": {"on_each_member's_sign": {"agree": 2, "disagree": 0}, "on_each_pair's_order": {"agree": 1, "disagree": 0}, "mean_difference": 3.55, "mean_absolute_difference_as_percent_of_the_mean_size": 31.6, "mean_absolute_difference_in_changes_between_members_as_percent_of_their_mean_size": 3.0}, "r²SCAN-D4 against ωB97M-V": {"on_each_member's_sign": {"agree": 2, "disagree": 0}, "on_each_pair's_order": {"agree": 1, "disagree": 0}, "mean_difference": 2.1, "mean_absolute_difference_as_percent_of_the_mean_size": 18.7, "mean_absolute_difference_in_changes_between_members_as_percent_of_their_mean_size": 6.1}, "LC-ωPBE-D3(BJ) against ωB97M-V": {"on_each_member's_sign": {"agree": 2, "disagree": 0}, "on_each_pair's_order": {"agree": 1, "disagree": 0}, "mean_difference": 3.15, "mean_absolute_difference_as_percent_of_the_mean_size": 28.0, "mean_absolute_difference_in_changes_between_members_as_percent_of_their_mean_size": 9.1}, "CCSD(T) against ωB97M-V": {"on_each_member's_sign": {"agree": 2, "disagree": 0}, "on_each_pair's_order": {"agree": 1, "disagree": 0}, "mean_difference": 2.8, "mean_absolute_difference_as_percent_of_the_mean_size": 24.9, "mean_absolute_difference_in_changes_between_members_as_percent_of_their_mean_size": 6.1}}}, {"quantity": "the product's shortest bond from the centre to that ligand, in Å", "methods_and_checks": ["B3LYP-D4 in C-PCM water, with no outer waters. Each species' form was chosen by ωB97M-V, allowing for outer waters, and so needn't be its lowest without them, or in another method."], "members": [{"member": "q = 0", "note": "In [SnCl(OH)₃(H₂O)₂].", "B3LYP-D4": 2.44}, {"member": "q = −2", "note": "In [SnCl(OH)₅]²⁻.", "B3LYP-D4": 2.584}]}]}